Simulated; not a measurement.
{"title": "First ligand exchange, on hydroxylated monoclinic HfO₂(-111), with 2.3 terminal OH and 2.3 bridging OH per nm²: Hf(OMe)₄ monomer binds at O–H and loses OMe as MeOH", "sort": "first ligand exchange", "process": "Steps of this sort occur in a precursor's half-cycle of atomic layer deposition. These molecules and this surface are one of many combinations that were calculated for comparison, and need not be a working process.", "equation": "O–H* + Hf(OMe)₄ → O–Hf(OMe)₃* + MeOH", "notation": "A star marks what is bound to the surface. OMe is methoxo. Hf(OMe)₄ arrives as a monomer. Such compounds can form dimers or chains, and the energies leave out what it takes to part those.", "surface": "hydroxylated monoclinic HfO₂(-111), with 2.3 terminal OH and 2.3 bridging OH per nm²", "molecules": ["Hf(OMe)₄, tetramethoxohafnium", "MeOH, methanol"], "series": [{"series": "on several surfaces: Hf(OMe)₄ monomer binds at X–H and loses OMe as MeOH", "what_changes": "the surface", "here": "hydroxylated monoclinic HfO₂(-111), with 2.3 terminal OH and 2.3 bridging OH per nm²"}, {"series": "on hydroxylated monoclinic HfO₂(-111), with 2.3 terminal OH and 2.3 bridging OH per nm²: M(OMe)₄ binds at O–H and loses OMe as MeOH", "what_changes": "the central atom M", "here": "Hf (monomer)"}, {"series": "on hydroxylated monoclinic HfO₂(-111), with 2.3 terminal OH and 2.3 bridging OH per nm²: HfL₄ binds at O–H and loses L as HL", "what_changes": "the ligand L", "here": "OMe (monomer)"}, {"series": "on hydroxylated monoclinic HfO₂(-111), with 2.3 terminal OH and 2.3 bridging OH per nm²: a precursor of Hf binds at O–H and loses OMe as MeOH", "what_changes": "the rest of the precursor", "here": "Hf(OMe)₄ monomer"}, {"series": "on hydroxylated monoclinic HfO₂(-111), with 2.3 terminal OH and 2.3 bridging OH per nm²: Hf(OMe)₄ monomer loses one OMe after another, the first as it arrives from the gas", "what_changes": "the number of ligands already lost", "here": 0}], "method": {"slab": "The slab was cut from the bulk crystal, with 3 trilayers, of which the lowest is held. Water was split on it, at places that were sought with the learned potential PET-MAD and ranked in r²SCAN+rVV10. Its back has the same ending, which is held too. The cell has r²SCAN+rVV10's own lattice constants. A terminal OH can lean over to bridge two Hf at almost no change of energy, so an adsorbate can move it. On the like face of ZrO₂ every OH is bridging. For this record DFT relaxed all but the 45 held atoms of the slab's 126 (Hf₃₆H₁₂O₇₈), in a periodic cell of 11.87 by 12.09 Å at 114° (1.31 nm²) that is 27.5 Å high.", "dft": "Plane-wave PAW DFT in our DFT code, with a cutoff of 540 eV (around which the plane waves fade out), the Γ point alone, Gaussian smearing of 0.01 eV and a dipole correction. Each gas is one molecule in a box, at the same cutoff. Structures were converged on r²SCAN+rVV10's own forces, to 0.03 eV/Å unless a doubt says otherwise, by our optimiser, in which a learned potential only chooses the next point. Each energy is then a single point with a search for lower electronic states, magnetic ones included. The values in HSE06-D3(BJ), rev-vdW-DF2, RPBE and ωB97M-V are such single points on r²SCAN+rVV10's structures, and not those methods' own minima or saddles. RPBE has no dispersion term, so can put a state that dispersion binds, as it does a large adsorbed molecule, far too high.", "search": "Paths were searched with the potential PET-MAD (PET-MAD-S 1.6, learned from r²SCAN without spin), with D3(BJ) added. From 26 choices of reacting atoms it relaxed 211 poses with the bonds half made, tried to climb from 32 of them to saddles, and drove the bonds from 20 other starts, and found 36 paths, repeats included. The choices were of these sorts: at an OH bonded to one Hf, with that group's own hydrogen; at an OH bonded to two Hf, with that group's own hydrogen; at an OH bonded to two Hf, with the proton of a neighbour, an OH bonded to one Hf; at an OH bonded to one Hf, with the proton of a neighbour, an OH bonded to two Hf; at an O atom bonded to three Hf, with the proton of a neighbour, an OH bonded to two Hf; at an O atom bonded to three Hf, with the proton of a neighbour, an OH bonded to one Hf; at an OH bonded to one Hf, with that group's own hydrogen, from a start that also touches an O atom bonded to three Hf; at an OH bonded to two Hf, with that group's own hydrogen, from a start that also touches an OH bonded to one Hf; and 2 more. A second learned potential made 192 further searches for saddles and relaxed 200 poses of the adsorbed gas. 11 of the lowest paths were then tried in DFT. The record gives one that runs downhill from the gas if there is one, and otherwise the lowest, preferring those without side reactions. Each saddle has a negative curvature in DFT, and was followed down on both sides. A lower path, or another reaction altogether, may exist. Any barrier between the gas and the path's start wasn't searched for in DFT.", "zero_point_terms": "They are harmonic, from the vibrations of 12 atoms at and around the reacting bonds, with all the others held. Each is for r²SCAN+rVV10's own states, and needn't suit a method whose value is between others. None is given for a value whose free molecule isn't wholly among those atoms.", "warnings": "The optimiser's points go through the program's interface for dynamics, which can warn of a trajectory's energy whenever the search jumps to an unrelated structure. A real change of electronic state at a given structure shows against its single point, and is then listed as a doubt."}, "known_errors": ["This sort of step missed our check against measurements. Against 4 measured apparent activation energies, of silanes with silica's OH and of water with Al–CH₃, with zero-point terms added, r²SCAN+rVV10 was off by 0.27 eV on average (31% of their mean size), and too low in 2. On the same structures the error was 0.26 eV (30%) in HSE06-D3(BJ), 0.28 eV (33%) in rev-vdW-DF2, 0.48 eV (56%) in RPBE. Of 5 differences over 0.3 eV between those cases, r²SCAN+rVV10 had the right sign in 3, and was off by 0.45 eV (55%) on average. One reference was measured in supercritical CO₂, and one is our slope through two measured rates. No barrier of a metal precursor, or on a nitride, was checked. As a rough test of energies, one molecule's ligand exchanges in r²SCAN+rVV10 released this share of a whole cycle's measured heat, which includes the film's condensation: 72% for Al₂O₃.", "In 97 random steps of this kind, searched with one potential, a second search with twice the tries found a path more than 0.1 eV lower, or one with no barrier, in 16, where barriers averaged 0.9 eV. Three slower ones hadn't ended, and neither search can find a mechanism that wasn't among its routes.", "On our structures, mostly of non-metals, VASP's single points repeated 133 of r²SCAN+rVV10's barriers to 0.008 eV on average (1% of their mean size), and 159 reaction energies to 0.012 eV (1%). A finer k-mesh moved such values by under 0.01 eV on average (under 1%), and by 0.17 eV at most.", "Energies are electronic ones, extrapolated to no smearing, with no zero-point, thermal or entropy terms and no spin–orbit coupling. They hold for this slab and coverage, and the slab's size wasn't varied for this case."], "reacting_bonds": {"site_and_mechanism": "at an OH bonded to one Hf, with that group's own hydrogen", "bonds_to_form": ["H124–O129", "Hf127–O121"], "bonds_to_break": ["O121–H124"], "bonds_free_to_break_or_stay": ["Hf127–O129"]}, "outcome": "One saddle was found on the path. The path's largest rise is from the adsorbed complex to the products apart.", "values": [{"quantity": "barrier", "definition": "The energy of the saddle less that of the adsorbed complex. The path itself starts 0.07 eV above the latter, and no barrier between those two was calculated.", "eV": {"r²SCAN+rVV10": 0.72, "HSE06-D3(BJ)": 0.7, "rev-vdW-DF2": 0.64, "RPBE": 0.4, "ωB97M-V": 0.82}, "agreement": "The slab's 4 methods with dispersion span 0.18 eV, or 25% of r²SCAN+rVV10's value.", "zero_point_term_to_add_eV": {"r²SCAN+rVV10": -0.12}}, {"quantity": "saddle's energy from the gas", "definition": "The energy of the saddle less that of the reactants apart. It's negative where the saddle lies below the gas's level.", "eV": {"r²SCAN+rVV10": -3.49, "HSE06-D3(BJ)": -3.46, "rev-vdW-DF2": -2.88, "RPBE": -0.72, "ωB97M-V": -3.47}, "agreement": "The slab's 4 methods with dispersion agree on the sign, and span 0.61 eV, or 17% of r²SCAN+rVV10's value. RPBE, without dispersion, has the same sign as r²SCAN+rVV10."}, {"quantity": "reverse barrier", "definition": "The energy of the saddle less that of the path's end.", "eV": {"r²SCAN+rVV10": 0.19, "HSE06-D3(BJ)": 0.16, "rev-vdW-DF2": 0.15, "RPBE": 0.15, "ωB97M-V": 0.27}, "agreement": "The slab's 4 methods with dispersion span 0.12 eV, or 63% of r²SCAN+rVV10's value.", "zero_point_term_to_add_eV": {"r²SCAN+rVV10": -0.14}}, {"quantity": "largest rise", "definition": "Each method's own largest rise from one state to a later one, between the reactants and the products, among the states that it calculated. In r²SCAN+rVV10 it's from the adsorbed complex to the products apart.", "eV": {"r²SCAN+rVV10": 1.16, "HSE06-D3(BJ)": 1.05, "rev-vdW-DF2": 0.97, "RPBE": 0.4, "ωB97M-V": 1.17}, "agreement": "The slab's 4 methods with dispersion span 0.20 eV, or 17% of r²SCAN+rVV10's value.", "zero_point_term_to_add_eV": {"r²SCAN+rVV10": -0.06}}, {"quantity": "adsorption energy", "definition": "The energy of the adsorbed complex less that of the reactants apart. It's negative where the gas binds. The value includes a change of the surface's own, in which Hf97–O121 parted. Only places near the reacting sites were searched.", "eV": {"r²SCAN+rVV10": -4.21, "HSE06-D3(BJ)": -4.15, "rev-vdW-DF2": -3.52, "RPBE": -1.13, "ωB97M-V": -4.28}, "agreement": "The slab's 4 methods with dispersion agree on the sign, and span 0.76 eV, or 18% of r²SCAN+rVV10's value. RPBE, without dispersion, has the same sign as r²SCAN+rVV10."}, {"quantity": "reaction energy", "definition": "The energy of the products apart less that of the reactants apart. It's negative where the step releases energy. The surface after was relaxed from this path's end, and may not be in its lowest form.", "eV": {"r²SCAN+rVV10": -3.05, "HSE06-D3(BJ)": -3.1, "rev-vdW-DF2": -2.55, "RPBE": -1.06, "ωB97M-V": -3.11}, "agreement": "The slab's 4 methods with dispersion agree on the sign, and span 0.56 eV, or 18% of r²SCAN+rVV10's value. RPBE, without dispersion, has the same sign as r²SCAN+rVV10."}, {"quantity": "reaction energy before anything leaves", "definition": "The energy of the path's end less that of the reactants apart.", "eV": {"r²SCAN+rVV10": -3.68, "HSE06-D3(BJ)": -3.62, "rev-vdW-DF2": -3.02, "RPBE": -0.87, "ωB97M-V": -3.74}, "agreement": "The slab's 4 methods with dispersion agree on the sign, and span 0.72 eV, or 20% of r²SCAN+rVV10's value. RPBE, without dispersion, has the same sign as r²SCAN+rVV10."}, {"quantity": "desorption energy of what leaves", "definition": "The energy of the products apart less that of the path's end. It includes the surface's relaxation afterwards, and no barrier to it was searched for.", "eV": {"r²SCAN+rVV10": 0.63, "HSE06-D3(BJ)": 0.52, "rev-vdW-DF2": 0.48, "RPBE": -0.2, "ωB97M-V": 0.63}, "agreement": "The slab's 4 methods with dispersion agree on the sign, and span 0.15 eV, or 24% of r²SCAN+rVV10's value. RPBE, without dispersion, has the opposite sign to r²SCAN+rVV10.", "zero_point_term_to_add_eV": {"r²SCAN+rVV10": -0.08}}], "rate_constants": {"about": "log₁₀ of rates in s⁻¹ over one saddle at one site, by harmonic transition-state theory. Each takes its method's energies, and r²SCAN+rVV10's quantum vibrations of the atoms that the zero-point terms cover, with those under 50 cm⁻¹ raised to that. The spread is that of the methods with dispersion. It isn't the whole error, since tunnelling, other paths, anharmonic motion and the other atoms' entropy are left out. None is given where a barrier is too low for the theory, or from a molecule that the method binds by under 3kT. They haven't been checked against measurements, and aren't rates of growth or etching.", "tables": [{"of": "From the adsorbed complex over the saddle. The molecule can desorb instead, so this doesn't rank gases by how readily they react. The products lie above this saddle, so the whole step can be far slower.", "rates": [{"celsius": 100, "log10_per_second": {"r²SCAN+rVV10": 5.3, "HSE06-D3(BJ)": 5.6, "rev-vdW-DF2": 6.3, "RPBE": 9.5, "ωB97M-V": 4.0}, "spread_in_decades": 2.3}, {"celsius": 200, "log10_per_second": {"r²SCAN+rVV10": 7.1, "HSE06-D3(BJ)": 7.3, "rev-vdW-DF2": 7.9, "RPBE": 10.4, "ωB97M-V": 6.0}, "spread_in_decades": 1.9}, {"celsius": 300, "log10_per_second": {"r²SCAN+rVV10": 8.2, "HSE06-D3(BJ)": 8.4, "rev-vdW-DF2": 8.9, "RPBE": 11.0, "ωB97M-V": 7.4}, "spread_in_decades": 1.5}, {"celsius": 400, "log10_per_second": {"r²SCAN+rVV10": 9.1, "HSE06-D3(BJ)": 9.2, "rev-vdW-DF2": 9.6, "RPBE": 11.4, "ωB97M-V": 8.3}, "spread_in_decades": 1.3}]}, {"of": "Backwards from the path's end over the saddle. The molecule can desorb instead, so this doesn't rank gases by how readily they react.", "rates": [{"celsius": 100, "log10_per_second": {"r²SCAN+rVV10": null, "HSE06-D3(BJ)": null, "rev-vdW-DF2": null, "RPBE": null, "ωB97M-V": 11.0}}, {"celsius": 200, "log10_per_second": {"r²SCAN+rVV10": null, "HSE06-D3(BJ)": null, "rev-vdW-DF2": null, "RPBE": null, "ωB97M-V": 11.5}}, {"celsius": 300, "log10_per_second": {"r²SCAN+rVV10": null, "HSE06-D3(BJ)": null, "rev-vdW-DF2": null, "RPBE": null, "ωB97M-V": 11.8}}, {"celsius": 400, "log10_per_second": {"r²SCAN+rVV10": null, "HSE06-D3(BJ)": null, "rev-vdW-DF2": null, "RPBE": null, "ωB97M-V": 11.9}}]}]}, "notes": ["A separate search over sites and conformers found no product of this equation alone that lies more than 0.05 eV below this path's.", "The first path began above the adsorbed complex, and had its top at -3.39 eV from the reactants apart in r²SCAN+rVV10. So the potential also drove the step's bonds from that complex, and DFT tried the lowest of those paths. This record gives the second path. The first's last energy is -2.61 eV."], "states": {"about": "All of these are r²SCAN+rVV10's, unless a key names another method. An atom's number is its place in the cell, and a bonded neighbour is any atom within about 1.3 times the sum of the covalent radii, which at a saddle can be a mere contact. Energies count from the surface before the step, with any arriving gas far away. An imaginary wavenumber is from DFT's curvature along a direction that the optimiser's model gave, so its size is a lower limit. Stiff vibrations are the harmonic ones above 1300 cm⁻¹, of the atoms around the reacting bonds alone. A slab's gap and edges are those of the whole thin slab at its k-points, surface states and underside included, so they aren't the material's own. Where a molecule has no bound empty level, its LUMO is a state of its box. The dipole is the whole cell's, and is positive where its positive end is on top.", "in_order": [{"state": "the surface before the step", "is": "a minimum", "lengths_Å": {"O121–H124": 0.96}, "stiff_vibrations_per_cm": [3842], "bonded_neighbours_Å": {"O121": "H124 0.96, Hf97 2.03", "H124": "O121 0.96"}, "bader_charges_e": {"O121": -1.25, "H124": 0.57}, "gap_eV": {"r²SCAN+rVV10": 4.86, "HSE06-D3(BJ)": 5.98}, "band_edges_from_the_vacuum_eV": {"r²SCAN+rVV10": {"highest_filled": -7.01, "lowest_empty": -2.15}, "HSE06-D3(BJ)": {"highest_filled": -7.74, "lowest_empty": -1.76}}, "dipole_e_Å": 0.01}, {"state": "the arriving gas", "is": "a molecule of HfC₄H₁₂O₄", "lengths_Å": {"Hf127–O129": 1.92}, "stiff_vibrations_per_cm": [1483, 1493, 1493, 2977, 3038, 3039], "bonded_neighbours_Å": {"Hf127": "O129 1.92, O134 1.92, O139 1.92, O144 1.92", "O129": "C128 1.39, Hf127 1.92"}, "bader_charges_e": {"Hf127": 2.65, "O129": -1.27}, "homo_lumo_gap_eV": {"r²SCAN+rVV10": 6.05, "HSE06-D3(BJ)": 6.56}}, {"state": "the adsorbed complex", "is": "a minimum off the path, the lowest that was found with the gas whole, which may lie at another site", "energy_eV": -4.21, "lengths_Å": {"Hf127–O129": 2.07, "Hf127–O121": 2.05, "O134–Hf97": 2.12}, "stiff_vibrations_per_cm": [1459, 1492, 1517, 2985, 3056, 3092, 3830], "bonded_neighbours_Å": {"Hf97": "O95 2.02, O134 2.12, O85 2.14, O88 2.14, O105 2.15, O78 2.18, O109 2.20", "O121": "H124 0.96, Hf127 2.05", "Hf127": "O144 1.93, O121 2.05, O129 2.07, O109 2.13, O134 2.14, O139 2.16", "O129": "C128 1.43, Hf127 2.07, Hf100 2.21", "O134": "C133 1.41, Hf97 2.12, Hf127 2.14"}, "bader_charges_e": {"Hf97": 2.71, "O121": -1.25, "Hf127": 2.7, "O129": -1.25, "O134": -1.26, "sum over the atoms from the gas": 0.0}, "gap_eV": {"r²SCAN+rVV10": 4.78, "HSE06-D3(BJ)": 5.95}, "dipole_e_Å": 0.5, "other_bonds_since_the_reactants": "Hf97–O134, Hf100–O129, Hf107–O139 and O109–Hf127 formed, and Hf97–O121 parted"}, {"state": "the path's start", "is": "a minimum", "energy_eV": -4.14, "lengths_Å": {"H124–O129": 2.43, "Hf127–O121": 2.26, "O121–H124": 0.96, "Hf127–O129": 1.96}, "other_bonds_since_the_reactants": "Hf100–O139, Hf107–O144 and O109–Hf127 formed"}, {"state": "the saddle", "is": "a saddle", "energy_eV": -3.49, "lengths_Å": {"H124–O129": 1.15, "Hf127–O121": 2.16, "O121–H124": 1.28, "Hf127–O129": 2.14}, "angles_deg": {"O121–H124–O129": 138, "Hf127–O129–H124": 81, "H124–O121–Hf127": 77, "O129–Hf127–O121": 64}, "imaginary_wavenumber_per_cm": 759, "stiff_vibrations_per_cm": [1471, 1497, 1501, 1890, 3007, 3074, 3101], "bonded_neighbours_Å": {"O121": "Hf97 2.03, Hf127 2.16", "H124": "O129 1.15, Hf127 2.25", "Hf127": "O134 1.96, O139 2.06, O144 2.06, O109 2.11, O129 2.14, O121 2.16, H124 2.25", "O129": "H124 1.15, C128 1.42, Hf127 2.14"}, "bader_charges_e": {"O121": -1.34, "H124": 0.64, "Hf127": 2.69, "O129": -1.24}, "gap_eV": {"r²SCAN+rVV10": 4.68, "HSE06-D3(BJ)": 5.84}, "dipole_e_Å": 0.49, "other_bonds_since_the_reactants": "Hf100–O139, Hf107–O144 and O109–Hf127 formed"}, {"state": "the path's end", "is": "a minimum", "energy_eV": -3.68, "lengths_Å": {"H124–O129": 0.97, "Hf127–O121": 2.01, "O121–H124": 2.11, "Hf127–O129": 2.27}, "stiff_vibrations_per_cm": [1314, 1458, 1503, 1505, 3031, 3103, 3153, 3728], "bonded_neighbours_Å": {"O121": "Hf127 2.01, Hf97 2.03", "H124": "O129 0.97", "Hf127": "O134 2.01, O121 2.01, O144 2.06, O139 2.07, O109 2.10, O129 2.27", "O129": "H124 0.97, C128 1.43, Hf127 2.27"}, "bader_charges_e": {"O121": -1.32, "H124": 0.62, "Hf127": 2.68, "O129": -1.19}, "gap_eV": {"r²SCAN+rVV10": 4.69, "HSE06-D3(BJ)": 5.79}, "dipole_e_Å": 0.69, "other_bonds_since_the_reactants": "Hf100–O139, Hf107–O144 and O109–Hf127 formed"}, {"state": "the surface after the step", "is": "a minimum", "lengths_Å": {"Hf127–O121": 1.92}, "bonded_neighbours_Å": {"O121": "Hf127 1.92, Hf97 2.05", "Hf127": "O121 1.92, O134 1.93, O139 2.05, O144 2.06, O109 2.13"}, "bader_charges_e": {"O121": -1.28, "Hf127": 2.64}, "gap_eV": {"r²SCAN+rVV10": 4.86, "HSE06-D3(BJ)": 5.99}, "band_edges_from_the_vacuum_eV": {"r²SCAN+rVV10": {"highest_filled": -6.31, "lowest_empty": -1.44}, "HSE06-D3(BJ)": {"highest_filled": -7.06, "lowest_empty": -1.07}}, "dipole_e_Å": 0.53, "other_bonds_since_the_reactants": "Hf100–O139, Hf107–O144 and O109–Hf127 formed"}, {"state": "the leaving gas", "is": "a molecule of CH₄O", "lengths_Å": {"H124–O129": 0.96}, "stiff_vibrations_per_cm": [1376, 1475, 1495, 1508, 2989, 3037, 3113, 3832], "bonded_neighbours_Å": {"H124": "O129 0.96", "O129": "H124 0.96, C128 1.42"}, "bader_charges_e": {"H124": 0.56, "O129": -1.11}, "homo_lumo_gap_eV": {"r²SCAN+rVV10": 6.43, "HSE06-D3(BJ)": 7.07}}]}, "structures": {"about": "Positions in Å of the reacting groups and the atoms that hold them, with the vacuum along +z. The slab is periodic in its plane, so two bonded atoms may be printed a cell apart. The minima and saddles are r²SCAN+rVV10's.", "the path's start": "Hf97 8.27 9.32 14.77; Hf100 10.75 6.82 14.96; Hf107 11.26 10.94 15.15; O109 10.34 8.92 15.49; O121 8.24 8.87 16.84; H124 7.56 9.08 17.49; Hf127 10.32 8.87 17.72; C128 9.40 8.90 20.69; O129 9.16 8.91 19.30; H130 10.48 8.87 20.91; H131 8.93 8.02 21.14; H132 8.97 9.79 21.15; C133 13.27 8.31 18.81; O134 11.97 8.79 18.74; H135 13.39 7.40 18.21; H136 13.53 8.07 19.85; H137 13.98 9.05 18.44; C138 10.75 5.86 18.06; O139 10.69 6.92 17.11; H140 9.79 5.33 18.09; H141 10.97 6.26 19.05; H142 11.56 5.17 17.79; C143 10.93 11.87 18.16; O144 10.62 10.86 17.19; H145 10.22 12.69 18.05; H146 10.85 11.44 19.16; H147 11.95 12.23 18.01", "the saddle": "Hf97 8.22 9.30 14.81; Hf100 10.77 6.80 14.93; Hf107 11.27 10.94 15.13; O109 10.38 8.92 15.49; O121 8.14 8.83 16.78; H124 7.95 9.04 18.04; Hf127 10.15 8.86 17.58; C128 8.33 9.80 20.16; O129 8.56 9.01 19.00; H130 9.24 9.80 20.76; H131 7.51 9.37 20.74; H132 8.08 10.82 19.88; C133 12.72 8.73 19.38; O134 11.34 8.87 19.14; H135 13.14 7.90 18.79; H136 12.90 8.52 20.44; H137 13.26 9.64 19.11; C138 10.82 5.89 18.08; O139 10.76 6.95 17.12; H140 9.90 5.31 18.03; H141 10.93 6.32 19.08; H142 11.69 5.27 17.86; C143 10.96 11.84 18.14; O144 10.62 10.83 17.19; H145 10.23 12.64 18.09; H146 10.98 11.40 19.14; H147 11.96 12.24 17.91", "the path's end": "Hf97 8.21 9.29 14.81; Hf100 10.77 6.81 14.94; Hf107 11.27 10.94 15.13; O109 10.38 8.93 15.48; O121 8.12 8.79 16.77; H124 7.65 9.80 18.56; Hf127 9.97 8.88 17.54; C128 8.50 10.32 20.34; O129 8.49 9.74 19.03; H130 9.47 10.07 20.77; H131 7.70 9.89 20.94; H132 8.38 11.40 20.28; C133 12.29 8.57 19.46; O134 10.91 8.78 19.30; H135 12.70 7.90 18.70; H136 12.50 8.14 20.45; H137 12.84 9.52 19.38; C138 10.74 5.91 18.06; O139 10.70 6.99 17.13; H140 9.83 5.31 17.98; H141 10.82 6.31 19.08; H142 11.62 5.29 17.85; C143 10.96 11.81 18.16; O144 10.66 10.80 17.19; H145 10.19 12.58 18.12; H146 11.00 11.35 19.15; H147 11.93 12.25 17.93"}, "run_times": ["search for the step's paths with the learned potential PET-MAD and D3(BJ) (147 atoms): 4,215 s on 16 vCPUs (Intel Xeon).", "first guesses at the step's saddles with the learned potential PET-MAD and D3(BJ) (147 atoms): 523 s on 16 vCPUs (AMD EPYC).", "searches for saddles and their ends with a learned potential, and not DFT, 3 runs (147 atoms): 35 to 441 s each on one shared H100.", "turning groups about their bonds, with no energies: 3 s on 4 vCPUs (Intel Xeon).", "relaxations with a learned potential, and not DFT, 2 runs (141 to 147 atoms): 31 to 61 s each on one shared H100.", "checks of the proposed structures with the learned potential PET-MAD and D3(BJ), 2 runs (147 atoms): 80 to 783 s each on 8 vCPUs (AMD EPYC).", "r²SCAN+rVV10 relaxation in our DFT code, with the learned potential PET-MAD choosing the steps, 11 runs (126 to 147 atoms): 44 to 248 s each on 16 vCPUs (AMD EPYC, Intel Xeon, Intel Xeon 6975P-C).", "r²SCAN+rVV10 single point in our DFT code, with a search for lower electronic states, 17 runs (126 to 147 atoms): 99 to 325 s each on 16 vCPUs (AMD EPYC, Intel Xeon, Intel Xeon 6975P-C).", "r²SCAN+rVV10 relaxation of a molecule in our DFT code, with the learned potential PET-MAD choosing the steps (21 atoms): 103 s on 16 vCPUs (AMD EPYC).", "r²SCAN+rVV10 single point of a molecule in our DFT code, with a search for lower electronic states (21 atoms): 54 s on 16 vCPUs (AMD EPYC).", "r²SCAN+rVV10 search for saddles and their ends in our DFT code, with the learned potential PET-MAD choosing the steps, 2 runs (147 atoms): 1,022 to 3,452 s each on 16 vCPUs (AMD EPYC, Intel Xeon).", "search for the lowest product with the learned potential PET-MAD and D3(BJ) (147 atoms): 538 s on 16 vCPUs (Intel Xeon).", "relaxations with the learned potential PET-MAD and D3(BJ) (141 atoms): 169 s on 16 vCPUs (Intel Xeon).", "r²SCAN+rVV10 relaxation of a molecule in our DFT code, with the learned potential PET-MAD choosing the steps, 3 runs (6 atoms): 25 to 27 s each on 8 vCPUs (AMD EPYC, AMD EPYC 9755).", "r²SCAN+rVV10 single point of a molecule in our DFT code, with a search for lower electronic states, 3 runs (6 atoms): 22 to 30 s each on 8 vCPUs (AMD EPYC, AMD EPYC 9755).", "rev-vdW-DF2 single point in our DFT code, with a search for lower electronic states, 2 runs (126 to 141 atoms): 54 to 96 s each on 16 vCPUs (AMD EPYC).", "RPBE single point in our DFT code, with a search for lower electronic states, 2 runs (126 to 141 atoms): 48 to 83 s each on 16 vCPUs (AMD EPYC).", "HSE06-D3(BJ) single point in our DFT code, with a search for lower electronic states, 2 runs (126 to 141 atoms): 24 s each on one H200.", "ωB97M-V single point in our DFT code, with a search for lower electronic states, 2 runs (126 to 141 atoms): 51 to 59 s each on one H200.", "rev-vdW-DF2 single point of a molecule in our DFT code, with a search for lower electronic states (21 atoms): 39 s on 16 vCPUs (AMD EPYC).", "RPBE single point of a molecule in our DFT code, with a search for lower electronic states (21 atoms): 25 s on 16 vCPUs (AMD EPYC).", "HSE06-D3(BJ) single point of a molecule in our DFT code, with a search for lower electronic states (21 atoms): 12 s on one H200.", "ωB97M-V single point of a molecule in our DFT code, with a search for lower electronic states (21 atoms): 24 s on one H200.", "rev-vdW-DF2 single point of a molecule in our DFT code, with a search for lower electronic states (6 atoms): 23 s on 8 vCPUs (Intel Xeon).", "RPBE single point of a molecule in our DFT code, with a search for lower electronic states (6 atoms): 14 s on 8 vCPUs (Intel Xeon).", "HSE06-D3(BJ) single point of a molecule in our DFT code, with a search for lower electronic states (6 atoms): 24 s on 8 vCPUs (Intel Xeon).", "ωB97M-V single point of a molecule in our DFT code, with a search for lower electronic states (6 atoms): 50 s on 8 vCPUs (AMD EPYC).", "rev-vdW-DF2 single points on 4 structures in our DFT code, with a search for lower electronic states, 2 runs (147 atoms): 368 to 373 s each on 16 vCPUs (AMD EPYC).", "RPBE single points on 4 structures in our DFT code, with a search for lower electronic states, 2 runs (147 atoms): 195 to 325 s each on 16 vCPUs (AMD EPYC).", "HSE06-D3(BJ) single points on 4 structures in our DFT code, with a search for lower electronic states (147 atoms): 83 s on one H200.", "ωB97M-V single points on 4 structures in our DFT code, with a search for lower electronic states (147 atoms): 243 s on one H200.", "r²SCAN+rVV10 force constants by finite differences in our DFT code, 11 runs (21 to 147 atoms): 317 to 1,563 s each on 16 vCPUs (AMD EPYC, Intel Xeon 6975P-C).", "r²SCAN+rVV10 force constants by finite differences in our DFT code (6 atoms): 142 s on 8 vCPUs (Intel Xeon).", "search for paths from the adsorbed complex with the learned potential PET-MAD and D3(BJ) (147 atoms): 1,710 s on 8 vCPUs (AMD EPYC).", "r²SCAN+rVV10 search for a saddle in our DFT code, with the learned potential PET-MAD choosing the steps (147 atoms): 240 s on 16 vCPUs (AMD EPYC).", "HSE06-D3(BJ) single points on 4 structures in our DFT code, with a search for lower electronic states (147 atoms): 94 s on one H100.", "ωB97M-V single points on 4 structures in our DFT code, with a search for lower electronic states (147 atoms): 232 s on one H100."]}